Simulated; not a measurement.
{"formula": "SrAg2GeS4", "space_group": "I222", "property": "Seebeck coefficient against doping and temperature", "of": {"carriers": "holes"}, "method": {"name": "Boltzmann equation at a constant relaxation time, on HSE06's bands with spin–orbit coupling, as our own script fitted them to its levels and r²SCAN's", "program": "The DFT code and BoltzTraP2 26.3.1", "known_error": "In our tests on 16 doped crystals with gaps under 1 eV in r²SCAN, it missed 66 measured coefficients by 20 μV/K in the median, and nine in ten by under 70."}, "notes": ["BoltzTraP2 interpolated the bands from 152 k-points that symmetry leaves distinct, and misses further points near the edges by about 1 meV.", "Each mass is that of one parabolic band with as many holes and the same conductivity or Seebeck coefficient.", "The values without an axis are for grains of all orientations side by side.", "While one sign of carrier conducts, the coefficient depends on how the relaxation time changes with energy, and not on its length. The second set of values has scattering in proportion to the density of states, which in doped crystals missed measurements by more, nearly always falling short, and sometimes had the wrong sign.", "The highest power factor is sought among the dopings of 10¹⁷ to 10²¹ per cm³ that give the coefficient the carriers' own sign, and leave the Fermi level within 0.5 eV of the gap.", "Doping only moves the Fermi level in the static crystal's bands, which is crude at 10²¹ per cm³. Phonon drag and polarons are left out, and whether the crystal can be so doped or so heated isn't calculated.", "The remaining notes are on the crystal's structure and ground state.", "r²SCAN puts Cu's and Ag's filled d levels too high, so such a compound's gap is typically 0.6 to 1.1 eV too narrow, and can close."], "caution": "Some of these results are doubtful; see the notes after them.", "values": {"net_doping_per_cm3": [1e+18, 1e+19, 1e+20, 1e+21], "seebeck_coefficient_microvolt_per_K": {"300 K": [392, 203, 64, null], "600 K": [484, 288, 118, null], "900 K": [538, 342, 160, null]}, "seebeck_coefficient_with_scattering_by_density_of_states_microvolt_per_K": {"300 K": [342, 158, 38, null], "600 K": [431, 238, 77, null], "900 K": [483, 287, 110, null]}, "seebeck_coefficient_by_axis_microvolt_per_K": {"a": {"300 K": [392, 202, 64, null], "600 K": [483, 288, 118, null], "900 K": [538, 342, 160, null]}, "b": {"300 K": [392, 203, 64, null], "600 K": [484, 289, 118, null], "900 K": [538, 342, 160, null]}, "c": {"300 K": [392, 202, 64, null], "600 K": [483, 288, 118, null], "900 K": [538, 342, 161, null]}}, "conductivity_over_relaxation_time_1e18_per_ohm_m_s": {"300 K": [0.065, 0.64, 6.0, null], "600 K": [0.062, 0.61, 5.8, null], "900 K": [0.059, 0.58, 5.6, null]}, "conductivity_over_relaxation_time_by_axis_1e18_per_ohm_m_s": {"a": {"300 K": [0.086, 0.85, 7.9, null], "600 K": [0.082, 0.81, 7.6, null], "900 K": [0.078, 0.77, 7.3, null]}, "b": {"300 K": [0.075, 0.74, 6.9, null], "600 K": [0.071, 0.71, 6.7, null], "900 K": [0.068, 0.68, 6.4, null]}, "c": {"300 K": [0.034, 0.33, 3.1, null], "600 K": [0.032, 0.32, 3.0, null], "900 K": [0.031, 0.3, 2.9, null]}}, "undoped_seebeck_coefficient_microvolt_per_K": {"900 K": -189}, "undoped_seebeck_coefficient_with_scattering_by_density_of_states_microvolt_per_K": {"900 K": -429}, "undoped_seebeck_coefficient_by_axis_microvolt_per_K": {"a": {"900 K": -214}, "b": {"900 K": -80}, "c": {"900 K": -316}}, "undoped_conductivity_over_relaxation_time_1e18_per_ohm_m_s": {"900 K": 0.00052}, "undoped_conductivity_over_relaxation_time_by_axis_1e18_per_ohm_m_s": {"a": {"900 K": 0.00072}, "b": {"900 K": 0.00054}, "c": {"900 K": 0.00032}}, "undoped_carriers_of_each_sign_per_cm3": {"900 K": 3500000000000000.0}, "fermi_level_below_the_valence_band_top_eV": {"300 K": [-0.05, 0.02, 0.16, null], "600 K": [-0.16, -0.04, 0.15, null], "900 K": [-0.29, -0.11, 0.12, null]}, "conductivity_mass_in_electron_masses": {"300 K": [0.44, 0.44, 0.47, null], "600 K": [0.46, 0.46, 0.49, null], "900 K": [0.48, 0.48, 0.51, null]}, "seebeck_mass_in_electron_masses": {"300 K": [0.45, 0.46, 0.47, null], "600 K": [0.46, 0.46, 0.48, null], "900 K": [0.47, 0.47, 0.48, null]}, "highest_power_factor_over_relaxation_time_1e10_W_per_m_K2_s": {"300 K": 3.0, "600 K": 8.1, "900 K": 14}, "doping_at_that_power_factor_per_cm3": {"300 K": 3e+19, "600 K": 8e+19, "900 K": 1e+20}, "seebeck_coefficient_at_that_power_factor_microvolt_per_K": {"300 K": 129, "600 K": 135, "900 K": 137}, "gap_of_these_bands_eV": 1.41}, "structure": {"cell": {"a": 6.799, "b": 6.93, "c": 7.682}, "sites": [["Ag", "4i", 0, 0, 0.3013], ["Sr", "2b", 0.5, 0, 0], ["Ge", "2d", 0, 0.5, 0], ["S", "8k", 0.189, 0.3126, 0.8355]], "relaxed_in": "r²SCAN", "starting_structure": "a calculated one, made by putting other elements into a structure from the Materials Project or the Crystallography Open Database and relaxing it with the learned potential PET-OMat"}, "ground_state": {"method": "r²SCAN", "program": "dft", "energy_above_hull_meV_per_atom": 0, "magnetic_order": "none"}, "notes_on_the_results": {"notes": ["The bands are r²SCAN's, corrected by a fit to HSE06's own levels at 46 k-points. Near the edges the fit misses a point that is left out of it by about 1 meV, on average.", "The bands have a gap of 1.41 eV, against a gap of 0.84 eV in r²SCAN with spin–orbit coupling.", "Within 0.3 eV of their top, the valence bands have maxima at the zone-boundary point k = (0, 0, 1) (one valley). Here k is in the reciprocal axes of the conventional cell. Valleys with a barrier of under 15 meV between them count as one.", "The undoped values hang on the gap, and the coefficient above all on the assumption that electrons and holes have the same relaxation time. At 900 K they hold only for a perfect crystal, since a real one's defects can outnumber so few carriers. At 300 and 600 K the gap is too wide for the sums to give them.", "A null Seebeck coefficient at one doping is where the Fermi level would lie over 0.5 eV beyond the gap, which wasn't calculated."]}, "run_times": {"this_property": ["r²SCAN+SOC single point with band energies, 4 runs (8 atoms, 108 k-points): from 13 s (bands at 8 k-points) to 23 s (bands at 62 k-points) on 16 vCPUs (AMD EPYC), summing to 77 s.", "Gaussian-process model of a hybrid's correction to the bands, 3 runs: 1 to 2 s each on 4 vCPUs (AMD EPYC), summing to 5 s.", "HSE06+SOC single point with band energies, 2 runs (8 atoms, 3×3×3 k-mesh, light settings): 78 s (bands at 17 k-points) and 94 s (bands at 21 k-points) on 16 vCPUs (AMD EPYC).", "BoltzTraP2, band interpolation and Boltzmann transport (8 atoms, 6 bands, 152 irreducible k-points): 5 s on 4 vCPUs (AMD EPYC).", "BoltzTraP2, band interpolation and search for valleys (8 atoms, 6 bands, 152 irreducible k-points): 3 s on 4 vCPUs (AMD EPYC).", "Together these used 67 vCPU-minutes."]}}